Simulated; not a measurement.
{"formula": "V3Si2", "space_group": "P4/mbm", "property": "optical response and colour of a metal", "method": {"name": "r²SCAN", "program": "dft", "known_error": "In our tests on 21 metals, its reflectance near 633 nm missed the measured one by 4 percentage points in the median, but by 19 to 28 in copper, TiN and AuAl₂, and in an earlier test by 38 in VN."}, "notes": ["The spectrum is that of independent particles, without local fields or spin–orbit coupling. The free electrons' damping isn't calculated, but taken as 0.1 eV. The transitions between bands are smeared by 0.1 eV, and their lifetimes, which would smooth peaks and dips, are left out.", "A reflectance is a flat surface's at normal incidence, and the colour is that of its mirror reflection in daylight. They and ε are means over polarisations. The film is free-standing and has that mean ε, and the sunlight is AM1.5G. The sphere is far smaller than the wavelength, and a value for a range is a mean over photon energy.", "These are the figures of the magnetic order that is given, and can change much with that order. The plasma energy and colour can be far off if the moments are false.", "The lowest plasmon is taken as the first energy at which ε₁ rises through zero with an ε₂ under 2, or under 5 if that zero is sharp. The strongest peak of energy loss can lie far higher. Over 8 eV ε₁ often grazes zero, so the plasmon can be many eV wide, and another zero could have counted. Its energy hasn't been tested against measurement.", "The remaining notes are on the crystal's structure and ground state.", "r²SCAN can give a metal moments that are too large, or that the real one lacks, and can choose the wrong order."], "values": {"unscreened_plasma_energy_of_free_electrons_eV": 2.65, "least_unscreened_plasma_energy_over_polarisations_eV": 2.6, "polarisation_of_plasmon_and_onset": "none, as they are those of the mean ε", "lowest_plasmon_eV": 20.83, "interband_onset_eV": null, "reflectance_percent": {"450 nm": 49, "550 nm": 52, "633 nm": 54, "650 nm": 55}, "permittivity_at_633_nm": {"ε1": 1.4, "ε2": 21}, "interband_ε2": {"0.5 eV": 57, "0.75 eV": 46, "1 eV": 38, "1.25 eV": 31, "1.5 eV": 27, "2 eV": 21, "3 eV": 14, "5 eV": 9.2}, "colour_CIELAB": {"L*": 77, "a*": 0, "b*": 3, "C*": 3}, "sunlight_absorbed_by_an_opaque_piece_percent": 44, "daylight_through_a_10_nm_film_percent": 23, "width_of_hyperbolic_range_eV": 0.0, "absorption_of_a_small_sphere_in_water_um2_per_um3": {"400 to 700 nm": 14, "700 to 1350 nm": 4.5}, "mean_interband_ε2_from_800_to_2500_nm": 38}, "structure": {"cell": {"a": 6.346, "c": 3.239}, "sites": [["V", "2a", 0, 0, 0], ["V", "4h", 0.17, 0.67, 0.5], ["Si", "4g", 0.3695, 0.8695, 0]], "relaxed_in": "r²SCAN", "starting_structure": "a calculated one from the Open Quantum Materials Database"}, "ground_state": {"method": "r²SCAN", "program": "dft", "energy_above_hull_meV_per_atom": 66, "magnetic_order": "ferromagnetic"}, "notes_on_the_results": {"notes": ["The free electrons' plasma energy is 2.65 eV (2.6 across c and 2.8 along c). The mean ε₁ first rises through zero at 0.50 eV, but with an ε₂ of 64 that is too damped to count as a plasmon. The lowest zero that is sharp, or has little loss, is the plasmon at 20.83 eV.", "Up to 8 eV, the mean ε₂ of the transitions between bands has a local peak of 11 at 5.8 eV. It is already over 1 at 0.3 eV, the lowest energy that is looked at, so no onset is given. A clear window, in which it stays under 1 just above the plasmon, is looked for only where the plasmon lies under 5 eV.", "At 633 nm, depending on the polarisation, it reflects 55% across c and 51% along c, a contrast of 4 points.", "The absorption of a small sphere of it in water has no strong, clear peak between 0.5 and 5 eV, but rises to 46 μm² per μm³ by 5 eV. The sphere's plasmon needs ε₁ near −3.5 and a small ε₂.", "From 7.02 eV to 7.80 eV, ε₁ is negative for one polarisation and positive for another, and that is the widest of several such stretches. But to count as hyperbolic it has to be larger in size than ε₂ in both, and no such range is 0.05 eV wide. Within that stretch it comes nearest at 7.42 eV, where ε is 0.64 + 7.7i across c and −0.66 + 8.1i along c."]}, "run_times": {"this_property": ["r²SCAN single point with independent-particle optics (10 atoms, 640 k-points, 72 empty bands, spin-polarised): 50 min on 4 vCPUs (AMD EPYC)."]}}